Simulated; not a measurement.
{"formula": "YRh3SiB", "space_group": "P-6m2", "property": "orbital make-up of the electronic states", "method": {"name": "r²SCAN, with Löwdin's projections of the states", "program": "our DFT code", "known_error": "In our tests on 61 crystals, our DFT code and VASP agreed within 0.05 eV on a centre and 1 point on a share nine times in ten, but another choice of orbitals often changes a share by 10 to 60% of itself, and typically moves a centre by 0.1 eV, or by 0.3 for an early metal's d and 0.7 for a metal's p."}, "notes": ["Our DFT code projects the states on free atoms' orbitals, made orthogonal by Löwdin's method, and our own script averages over energy, so counts and shares are approximate.", "A shell's centre is the mean energy of the middle 80% of its filled states, over all its element's atoms, and its marks are the means around their 10% and 90% points. Its count includes its share of the bonds, so a formally empty shell has one too.", "Energies are from the Fermi level, and states are counted down to −12 eV, or −17 for Y 4d, Si 3p and B 2p. A shell may have gaps between its marks, so its centre is a mean and needn't be a level. Weight in a distant band can pull a mark far out, and the centre too.", "Densities of states are of both spins, and are converged to about 5%, except beside narrow peaks and in dips. Those at the Fermi level are averaged over about 0.1 eV, so beside a steep edge they take in its tail.", "The rest of the states lies in shells that aren't named, such as most elements' outer s, or in no orbital, as between the atoms. Most metals' empty p shells aren't projected on, so their neighbours' counts and shares take in part of that weight.", "The d shell of Y is wide enough to take in part of the neighbours' states, so its weight in the filled states and at the Fermi level can be too high."], "values": {"filled_shells": {"Y 4d": {"electrons_per_atom": 1.9, "centre_eV": -2.85, "lower_mark_eV": -6.8, "upper_mark_eV": -0.6}, "Rh 4d": {"electrons_per_atom": 8.3, "centre_eV": -3.23, "lower_mark_eV": -5.9, "upper_mark_eV": -1.3}, "Si 3p": {"electrons_per_atom": 2.7, "centre_eV": -4.45, "lower_mark_eV": -6.7, "upper_mark_eV": -1.2}, "B 2p": {"electrons_per_atom": 2.4, "centre_eV": -4.07, "lower_mark_eV": -6.2, "upper_mark_eV": -1.0}}, "states_at_the_fermi_level_per_eV_per_atom": 0.29, "mean_states_per_eV_per_atom_in_ranges_from_the_fermi_level": {"−1.5 to 0 eV": 0.52, "−0.3 to 0 eV": 0.29, "0 to 0.3 eV": 0.28, "0 to 1.5 eV": 0.44}, "shares_at_the_fermi_level_percent": {"Rh 4d": 46, "Y 4d": 17, "B 2p": 12, "Si 3p": 9, "the rest": 16}, "states_at_the_fermi_level_per_eV_per_atom_of_its_element": {"Y 4d": 0.3, "Rh 4d": 0.27, "Si 3p": 0.17, "B 2p": 0.2}}, "structure": {"cell": {"a": 5.465, "c": 3.383}, "sites": [["Y", "1a", 0, 0, 0], ["Rh", "3k", 0.5065, 0.4935, 0.5], ["Si", "1c", "1/3", "2/3", 0], ["B", "1e", "2/3", "1/3", 0]], "relaxed_in": "r²SCAN", "starting_structure": "a calculated one from the Materials Project"}, "ground_state": {"method": "r²SCAN", "program": "our DFT code", "energy_above_hull_meV_per_atom": 81, "magnetic_order": "none"}, "notes_on_the_results": {"notes": ["Within 1.5 eV of the Fermi level the density of states, per eV and atom and averaged over about 0.1 eV, is highest (1.08) at the lower end of that range. Within 1.5 eV of the Fermi level it is lowest (0.21) at +0.50 eV."]}, "run_times": {"this_property": ["Our DFT code, r²SCAN single point with density of states (6 atoms, 704 k-points, 3,724-point k-mesh for the density of states): 61 s on 4 vCPUs (Intel Xeon)."]}}